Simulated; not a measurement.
{"formula": "Sn3O4", "space_group": "P2_1/c", "property": "effective masses", "method": {"name": "r²SCAN+rVV10 without spin–orbit coupling or phonons, as the bare bands' conductivity masses, averaged over each edge's carriers at 300 K", "program": "The DFT code and BoltzTraP2 26.3.1", "known_error": "In our tests against HSE06 with spin–orbit coupling, r²SCAN's mean masses were 8% off for the electrons of 12 semiconductors and 13% off for the holes of nine, which were mostly too light."}, "notes": ["The layers lie in the bc plane.", "A carrier's mass is the harmonic mean over directions.", "The distance to the next band is the least at one k-point, among the states within 0.1 eV of the edge.", "Coordinates of k are in the reciprocal axes of the conventional cell.", "The remaining notes are on the crystal's structure and ground state.", "The gap in r²SCAN+rVV10 is typically 20 to 30% too narrow, by our tests."], "values": {"electron_mass_mₑ": 0.57, "electron_masses_by_direction_mₑ": {"along c": 0.29, "normal to the bc plane": 1.1, "along b": 1.1}, "electron_mass_within_layers_mₑ": 0.46, "electron_density_of_states_mass_mₑ": 1.0, "effective_density_of_conduction_states_at_300_K_per_cm3": 2.7e+19, "conduction_bottom_at": "near k = (0.5, 0.11, 0)", "distance_to_the_next_conduction_band_eV": 0.52, "hole_mass_mₑ": 1.6, "hole_masses_by_direction_mₑ": {"along b": 1.2, "at 32° from a": 1.7, "at 32° from the normal to the ab plane": 2.1}, "hole_mass_within_layers_mₑ": 1.5, "hole_density_of_states_mass_mₑ": 3.7, "effective_density_of_valence_states_at_300_K_per_cm3": 1.8e+20, "valence_top_at": "near k = (0.02, 0, −0.34)", "distance_to_the_next_valence_band_eV": 0.0}, "structure": {"cell": {"a": 8.142, "b": 4.843, "c": 5.751, "beta": 94.85}, "sites": [["Sn", "2a", 0, 0, 0], ["Sn", "4e", 0.3263, 0.0018, 0.7091], ["O", "4e", 0.0966, 0.1976, 0.7246], ["O", "4e", 0.2313, 0.6803, 0.5027]], "relaxed_in": "r²SCAN+rVV10", "starting_structure": "a calculated one from the Materials Cloud three-dimensional crystals database, as copied in the data set Massive Atomic Diversity"}, "ground_state": {"method": "r²SCAN+rVV10", "program": "dft", "energy_above_hull_meV_per_atom": 25, "magnetic_order": "none"}, "run_times": {"this_property": ["r²SCAN+rVV10 single point with band energies, 5 runs (14 atoms, 48 k-points): from 11 s (bands at 255 k-points) to 27 s (bands at 320 k-points) on 16 vCPUs, summing to 80 s.", "r²SCAN+rVV10 single point with band energies, 2 runs (14 atoms, 48 k-points): 14 s (bands at 2 k-points) and 15 s (bands at 15 k-points) on 4 vCPUs (AMD EPYC).", "BoltzTraP2, band interpolation and Boltzmann transport (14 atoms, 3 bands, 582 irreducible k-points): 28 s on 4 vCPUs (AMD EPYC).", "Together these used 25 vCPU-minutes."]}}